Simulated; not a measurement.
{"formula": "CuCoF4", "space_group": "Cmmm", "property": "magnetic ground state among collinear orders", "method": {"name": "r²SCAN+U (U = 2.3 eV on Co)", "program": "dft", "known_error": "On oxides and halides with a U in our tests, it told rightly whether a magnet has a net moment or is an antiferromagnet in 158 of 184, missed measured ordered moments by 0.3 μB on average, and gave an order to 10 of 11 that really have none. Its competing phases and elements may have used one too. Put on one zero, their energies agreed within 0.13 meV per atom in nine of ten, but about one magnetic run in fifty ended in another state."}, "notes": ["The moments are spins alone, and a site's is that within a sphere whose radius is about 0.4 of its atom's shortest bond."], "caution": "Some of these results are doubtful; see the notes after them.", "structure": {"cell": {"a": 6.597, "b": 6.375, "c": 3.243}, "sites": [["Cu", "2a", 0, 0, 0], ["Co", "2c", 0.5, 0, 0.5], ["F", "4h", 0.2002, 0, 0.5], ["F", "4i", 0, 0.2969, 0]], "relaxed_in": "r²SCAN+U (U = 2.3 eV on Co)", "starting_structure": "a calculated one from the Open Quantum Materials Database"}, "values": {"magnetic_order": "ferrimagnetic", "kind_of_order_is_decided_in_this_method": true, "net_moment_μB_per_formula_unit": 2.0, "magnetisation_T": 0.34, "site_moments_μB": {"Cu": -0.77, "Co": 2.6}, "list_of_orders": [{"order": "the ground state's order (spins opposed in none of the Cu–Cu pairs at 3.26 Å, all of the Co–Cu pairs at 3.57 Å, all at 3.68 Å and none of the Cu–Cu pairs at 6.59 Å)", "energy_meV_per_magnetic_atom": -23}, {"order": "spins opposed in none of the Cu–Cu pairs at 3.26 Å, all of the Co–Cu pairs at 3.57 Å, none at 3.68 Å and none of the Cu–Cu pairs at 6.59 Å", "energy_meV_per_magnetic_atom": -19.5}, {"order": "spins opposed in half of the Cu–Cu pairs at 3.26 Å, 3/4 of the Co–Cu pairs at 3.57 Å, half at 3.68 Å and all of the Cu–Cu pairs at 6.59 Å", "energy_meV_per_magnetic_atom": -17.2}, {"order": "spins opposed in all of the Cu–Cu pairs at 3.26 Å, half of the Co–Cu pairs at 3.57 Å, half at 3.68 Å and all of the Cu–Cu pairs at 6.59 Å", "energy_meV_per_magnetic_atom": -13.7}, {"order": "parallel spins", "energy_meV_per_magnetic_atom": 0}]}, "ground_state": {"method": "r²SCAN+U", "program": "dft", "energy_above_hull_meV_per_atom": 19}, "notes_on_the_results": {"notes": ["By their coarse meshes of k-points, the list's energies can be several meV off.", "Spins are parallel out to 3.24 Å, and opposed in all of the Co–Cu pairs at 3.58 Å and in all at 3.68 Å.", "This is the lowest state found from 14 collinear starts. The list's distances and energies, per Cu or Co atom, are from rougher runs with fewer k-points, on the structure relaxed from parallel spins. With the two compared states relaxed and with the full k-points, this state lies 23 meV per Cu or Co atom below parallel spins. The list leaves out further states, from −13.9 up.", "The electrons with a U may settle in several states, and this is the lowest that a search found in this cell.", "The crystal has moments on Cu, which has no U, and in our tests on such compounds the gap in r²SCAN+U was typically a third of HSE06's."]}}